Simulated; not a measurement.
{"formula": "ZnBeSe2", "space_group": "I-42d", "property": "point defect", "of": {"defect": "interstitial Be"}, "method": {"name": "HSE06 supercell at one k-point, with the atoms held where r²SCAN left them after a search in PBEsol, and corrected for its size", "program": "VASP 6.6.1, with our DFT code for the band gap and the permittivities, and pydefect 0.10.1 for the correction", "known_error": "This sort of defect wasn't checked systematically, but donors' levels deeper than 0.1 eV were 0.3 eV from measured ones on average, and anion vacancies' 0.5 eV."}, "notes": ["Charges from +2 to −4 were calculated, in a supercell of 48 atoms whose images lie 10.1 Å apart. There, at one mean-value k-point, away from Γ, VASP relaxed 15 defect structures with PBEsol, and then, with r²SCAN, the best at each charge that the defect held. A relaxation stops, often at its first step in the second functional, once it is predicted to gain under 4 meV more in the first or 8 meV in the second, and that gain is counted. One that runs out of steps may have up to 50 meV left. The size correction (after Kumagai and Oba) uses a static permittivity of 8.6 to 8.7 by axis.", "Each charge's spin was chosen at a k-point that splits degenerate levels, and in PBEsol unless another came close there, so a higher one may be the true one. Only its likeliest places were calculated, so a lower one may have been missed. Only the nearest neighbours are listed, so longer bonds may be left out.", "The remaining notes are on the crystal's structure and ground state.", "The gap in r²SCAN is typically 20 to 30% too narrow, by our tests."], "caution": "Some of these results are doubtful; see the notes after them.", "values": {"host_band_gap_eV": 3.61, "stable_charges": [2, 0, -1, -2], "transition_levels": [{"charges": "+2/0", "above_valence_band_eV": 2.44, "below_conduction_band_eV": 1.17}, {"charges": "0/-1", "above_valence_band_eV": 3.06, "below_conduction_band_eV": 0.55}, {"charges": "-1/-2", "above_valence_band_eV": 3.09, "below_conduction_band_eV": 0.52}]}, "structure": {"cell": {"a": 5.434, "c": 10.711}, "sites": [["Zn", "4a", 0, 0, 0], ["Be", "4b", 0, 0, 0.5], ["Se", "8d", 0.2815, 0.25, 0.125]], "relaxed_in": "r²SCAN", "starting_structure": "a calculated one, made by putting other elements into a structure from the Materials Project or the Crystallography Open Database and relaxing it with the learned potential PET-OMat"}, "ground_state": {"method": "r²SCAN", "program": "our DFT code", "energy_above_hull_meV_per_atom": 10, "magnetic_order": "none"}, "notes_on_the_results": {"notes": ["VASP then ran HSE06 on five of the defect's structures and on the perfect cell, with the atoms held. Those are the states that were stable in r²SCAN or might become so, and the hybrid hasn't tested any other charge. The valence-band top is the perfect cell's highest level, moved by r²SCAN's step from its k-point to the true top, and the gap of 3.6 eV is HSE06's by our DFT code.", "As the Fermi level rises through the gap, the defect's charge goes from +2 to 0, then −1, then −2. (+2/0) lies 2.44 eV above the valence-band top and 1.17 eV below the conduction-band bottom. It takes more than one electron at once (negative U), and there the charge +1 lies 0.15 eV higher. (0/−1) lies 3.06 eV above the valence-band top and 0.55 eV below the conduction-band bottom. (−1/−2) lies 3.09 eV above the valence-band top and 0.52 eV below the conduction-band bottom.", "Counting from the valence-band top, the study from r²SCAN's energies, in the same gap, has (+2/0) at 2.39 eV; (0/−2) at 2.97 eV.", "At a charge of +2, it has 4 Se at 2.26 to 2.30 Å. At a charge of 0, it has 1 Be at 2.09 Å, 2 Zn at 2.25 Å and 3 Se at 2.28 to 2.38 Å. At a charge of −1, with one unpaired electron and 52% of the atoms' spin on one Be and one Zn, it has 2 Zn at 2.14 to 2.20 Å and 2 Se at 2.19 Å, and one Zn atom has moved 1.2 Å towards it. At a charge of −2, it has 2 Se at 2.16 to 2.37 Å, 3 Zn at 2.21 to 2.59 Å and 1 Be at 2.21 Å, and 3 Zn atoms have moved 1.1 to 1.3 Å off their sites.", "At a charge of −4 at least one starting structure didn't settle, or rearranged the whole cell, and is left out. At a charge of −1 or −2 the defect has more electrons than its kind usually holds. The extra electrons may be trapped on the host's atoms beside it, and no run shows whether they would be lower if trapped far away.", "The charge −1 is stable by only 0.01 eV, which is within this method's error, so it may not be stable at all. HSE06 often makes so wide a gap too narrow, by a few tenths of an eV or, in the widest, by over 2 eV, so levels may lie further from one edge or both than is given, and one just inside the true gap may be missed."]}, "run_times": {"this_property": ["Our DFT code, r²SCAN single point (8 atoms, 75 k-points): 7 s on 4 vCPUs (AMD EPYC).", "Our DFT code, HSE06 single point with band energies (8 atoms, 32 k-points, bands at 1 k-point): 26 s on 16 vCPUs (AMD EPYC).", "Our DFT code, r²SCAN single point with band energies (8 atoms, 147 k-points, bands at 4 k-points): 8 s on 4 vCPUs (AMD EPYC).", "Our DFT code, r²SCAN DFPT Γ-point phonons, permittivity and Born charges with their ground state (8 atoms, 75 k-points, further k-points of its own for the field's response): 17 s on 16 vCPUs (AMD EPYC).", "pydefect, finite-size charge corrections, 23 runs: 2 to 3 s each on 4 vCPUs, summing to 57 s.", "Its runs, timed or not, include those on the perfect crystal, and the semilocal search for the defect's structures."]}}